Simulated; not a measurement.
{"formula": "HgCdSe2", "space_group": "R3m", "property": "optical response and colour of a metal", "method": {"name": "r²SCAN+rVV10", "program": "dft", "known_error": "In our tests on 21 metals, its reflectance near 633 nm missed the measured one by 4 percentage points in the median, but by 19 to 28 in copper, TiN and AuAl₂, and in an earlier test by 38 in VN."}, "notes": ["The spectrum is that of independent particles, without local fields or spin–orbit coupling. The free electrons' damping isn't calculated, but taken as 0.1 eV. The transitions between bands are smeared by 0.1 eV, and their lifetimes, which would smooth peaks and dips, are left out.", "A reflectance is a flat surface's at normal incidence, and the colour is that of its mirror reflection in daylight. They and ε are means over polarisations. The film is free-standing and has that mean ε, and the sunlight is AM1.5G. The sphere is far smaller than the wavelength, and a value for a range is a mean over photon energy."], "caution": "Some of these results are doubtful; see the notes after them.", "values": {"unscreened_plasma_energy_of_free_electrons_eV": null, "polarisation_of_plasmon_and_onset": "none, as they are those of the mean ε", "lowest_plasmon_eV": null, "interband_onset_eV": null, "reflectance_percent": {"450 nm": 30, "550 nm": 26, "633 nm": 26, "650 nm": 26}, "permittivity_at_633_nm": {"ε1": 8.1, "ε2": 3.6}, "interband_ε2": {"0.5 eV": 2.7, "0.75 eV": 2.7, "1 eV": 2.7, "1.25 eV": 2.8, "1.5 eV": 2.9, "2 eV": 3.5, "3 eV": 6.6, "5 eV": 3.8}, "colour_CIELAB": {"L*": 58, "a*": 2, "b*": -5, "C*": 5}, "sunlight_absorbed_by_an_opaque_piece_percent": 74, "daylight_through_a_10_nm_film_percent": 62, "width_of_hyperbolic_range_eV": 0.0, "absorption_of_a_small_sphere_in_water_um2_per_um3": {"400 to 700 nm": 7.7, "700 to 1350 nm": 2.7}, "mean_interband_ε2_from_800_to_2500_nm": 2.8}, "structure": {"cell": {"a": 4.334, "c": 21.164}, "sites": [["Hg", "3a", 0, 0, 0], ["Cd", "3a", 0, 0, 0.4992], ["Se", "3a", 0, 0, 0.1258], ["Se", "3a", 0, 0, 0.6243]], "relaxed_in": "r²SCAN+rVV10", "starting_structure": "a calculated one from the Alexandria database"}, "ground_state": {"method": "r²SCAN+rVV10", "program": "dft", "energy_above_hull_meV_per_atom": 16, "magnetic_order": "none"}, "notes_on_the_results": {"notes": ["In this method it is a semimetal, whose few free carriers depend on how the Fermi level is smeared. Their plasma energy comes out under 0.1 eV, which is too rough to count as a value, and the plasmon gets none either.", "Up to 8 eV, the mean ε₂ of the transitions between bands has local peaks of 7.0 at 3.2 eV, 11 at 5.6 eV and 8.8 at 7.0 eV. It is already over 1 at 0.3 eV, the lowest energy that is looked at, so no onset is given.", "Between 0.5 and 5 eV, a small sphere of it in water absorbs with its most prominent peak at 4.84 eV, where its cross-section for each volume is 30 μm² per μm³ and ε is 2.9 + 4.7i for the polarisation that absorbs most. The sphere's plasmon needs ε₁ near −3.5 and a small ε₂.", "From 6.14 eV to 6.20 eV, ε₁ is negative for one polarisation and positive for another. But to count as hyperbolic it has to be larger in size than ε₂ in both, and no such range is 0.05 eV wide. Within that stretch it comes nearest at 6.17 eV, where ε is 0.16 + 5.7i across c and −0.23 + 5.8i along c.", "The remaining notes are on the crystal's structure and ground state.", "The ground state's bands, in r²SCAN+rVV10, touch or overlap only slightly, and that functional can close a real gap."]}, "run_times": {"this_property": ["r²SCAN+rVV10 single point with independent-particle optics (4 atoms, 500 k-points, 32 empty bands): 29 min on 4 vCPUs (AMD EPYC)."]}}